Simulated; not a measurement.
{"formula": "MnPS3", "space_group": "P-31m", "property": "infrared spectrum", "method": {"name": "PBEsol+U (U = 3.9 eV on Mn), from the harmonic vibrations at Γ and the Born charges", "program": "dft", "known_error": "In our tests of r²SCAN on 200 measured infrared and Raman lines of 41 crystals, half of the frequencies were within 1.6% and nine in ten within 7%, soft ones worst, but no intensity was compared with a measurement; none of those tests was in PBEsol+U."}, "notes": ["By symmetry, the optical modes are 3A1g + 5Eg, seen in Raman spectra alone; 3A2u + 4Eu, seen in infrared spectra alone; and A1u + 2A2g, seen in neither.", "The lines are at their harmonic, transverse frequencies. Stability away from Γ wasn't calculated. Only some are described one by one, mostly the strongest. Intensities are areas, averaged over directions and for a mole of the formula as it's written. A relative one has the largest as 100, and is null where symmetry forbids the line. Brackets give the direction of the field that is absorbed. Only the main shares of the kinetic energy are given. A line with no motion named may still stretch bonds.", "The remaining notes are on the crystal's structure and ground state.", "Without a U, the gap in r²SCAN+rVV10 of a compound with moments on an open d shell can be several times too narrow.", "r²SCAN+rVV10 can choose the wrong magnetic order, or give one to a crystal that really has none."], "structure": {"cell": {"a": 6.029, "c": 6.502}, "sites": [["Mn", "2c", "1/3", "2/3", 0], ["P", "2e", 0, 0, 0.1691], ["S", "6k", 0.3257, 0, 0.2486]], "relaxed_in": "r²SCAN+rVV10", "starting_structure": "a calculated one from the Open Quantum Materials Database"}, "values": {"infrared_active_lines": 7, "strongest_line_cm-1": 558, "its_intensity_km_per_mol": 940, "total_intensity_km_per_mol": 1549, "highest_polar_longitudinal_frequency_cm-1": 588, "lines": [{"frequency_cm-1": 60, "symmetry": "A2g", "relative_intensity": null, "raman_active": false, "kinetic_energy": "Mn 60%, S 40%"}, {"frequency_cm-1": 149, "symmetry": "Eu (⊥ c)", "relative_intensity": 16, "raman_active": false, "kinetic_energy": "Mn 54%, S 33%"}, {"frequency_cm-1": 179, "symmetry": "Eu (⊥ c)", "relative_intensity": 29, "raman_active": false, "kinetic_energy": "S 87%", "motion": "bends P₂S₆ groups"}, {"frequency_cm-1": 241, "symmetry": "Eu (⊥ c)", "relative_intensity": 13, "raman_active": false, "kinetic_energy": "S 88%", "motion": "bends P₂S₆ groups"}, {"frequency_cm-1": 303, "symmetry": "A2u (∥ c)", "relative_intensity": 4, "raman_active": false, "kinetic_energy": "S 64%, Mn 20%, P 16%", "motion": "bends P₂S₆ groups"}, {"frequency_cm-1": 436, "symmetry": "A2u (∥ c)", "relative_intensity": 2, "raman_active": false, "kinetic_energy": "S 73%, P 26%", "motion": "stretches P–S symmetrically"}, {"frequency_cm-1": 558, "symmetry": "Eu (⊥ c)", "relative_intensity": 100, "raman_active": false, "kinetic_energy": "P 61%, S 39%", "motion": "stretches P–S antisymmetrically"}, {"frequency_cm-1": 561, "symmetry": "A1g", "relative_intensity": null, "raman_active": true, "kinetic_energy": "P 80%, S 20%", "motion": "stretches P–S symmetrically"}], "all_absorbing_lines_cm-1": [147, 149, 179, 241, 303, 436, 558], "their_relative_intensities": [0, 16, 29, 13, 4, 2, 100]}, "ground_state": {"method": "r²SCAN+rVV10", "program": "dft", "energy_above_hull_meV_per_atom": 0, "magnetic_order": "antiferromagnetic"}, "notes_on_the_results": {"notes": ["Perturbation theory here doesn't take r²SCAN+rVV10 with spin, so the crystal was relaxed again in PBEsol+U, with a U of 3.9 eV on Mn. These results are for that crystal, and the structure that is given is the one from which it began. The new cell is 4.9% larger, and its gap on the k-mesh is 2.26 eV.", "The Born charges, as means over directions and each element's atoms, are 2.11 for Mn, 2.18 for P and −1.43 for S."]}, "run_times": {"this_property": ["PBEsol+U single point (20 atoms, 32 k-points, spin-polarised): 7 s on 4 vCPUs (AMD EPYC).", "PBEsol+U relaxation, 2 runs (20 atoms, spin-polarised): 17 s (32 k-points, 8 steps) and 42 s (108 k-points, 2 steps) on 16 vCPUs.", "PBEsol+U single point with band energies, 3 runs (20 atoms, 108 k-points, spin-polarised): from 13 s (bands at 12 k-points) to 18 s (bands at 35 k-points) on 16 vCPUs, summing to 49 s.", "PBEsol+U DFPT Γ-point phonons, permittivity and Born charges with their ground state (20 atoms, 48 k-points, 288-point k-mesh for the field's response in a reduced basis, spin-polarised): 15 min on 16 vCPUs (AMD EPYC).", "Together these used 4.5 vCPU-hours."]}}